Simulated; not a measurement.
{"formula": "RbLiSiF6", "space_group": "P312", "property": "refractive index and optical absorption", "method": {"name": "r²SCAN by independent particles, moved to HSE06's gap, without excitons, local fields, phonons or spin–orbit coupling", "program": "dft", "known_error": "In our tests on 54 crystals with direct gaps over 1.2 eV, it missed the refractive index measured below the gap by 3% on average, while Abbe numbers were about a quarter too high, and absorption near the edge was often only half the measured."}, "notes": ["The onsets rest on HSE06's gap, which is too narrow in such halides, and leave out excitons, which lower a real edge and so take back part of that error. In our tests on five, that gap lay from 1.5 eV under the measured edge of absorption to 0.3 above it.", "The remaining notes are on the crystal's structure and ground state.", "The gap of a halide in r²SCAN is typically 25 to 35% too narrow, by our tests."], "structure": {"cell": {"a": 5.017, "c": 6.01}, "sites": [["Rb", "1a", 0, 0, 0], ["Li", "1d", "1/3", "2/3", 0.5], ["Si", "1f", "2/3", "1/3", 0.5], ["F", "6l", 0.3993, 0.0479, 0.6624]], "relaxed_in": "r²SCAN", "starting_structure": "a calculated one from the Alexandria database"}, "values": {"refractive_index_at_long_wavelengths": 1.35, "electronic_permittivity": 1.81, "refractive_index_at_589_nm": 1.35, "birefringence_at_long_wavelengths": 0.004, "birefringence_at_589_nm": 0.004, "abbe_number": 140, "onset_of_direct_absorption_at_1_per_μm_eV": 9.87, "onset_above_band_gap_eV": 0.55, "onset_of_direct_absorption_at_10_per_μm_eV": 10.56, "direct_absorption_at_589_nm_per_μm": 0, "efficiency_of_an_ideal_solar_cell_0.5_μm_thick_by_direct_absorption_percent": 0.0}, "ground_state": {"method": "r²SCAN", "program": "dft", "energy_above_hull_meV_per_atom": 17, "magnetic_order": "none"}, "notes_on_the_results": {"notes": ["Every transition is moved up by 1.32 eV, which makes the least direct gap 9.39 eV, as in HSE06. The band gap in HSE06 is 9.32 eV, and without phonons nothing is absorbed between the two.", "The transition across r²SCAN's least direct gap, at Γ, is weak: its Kane energy 2|p|²/m is 0.01 eV, as a mean over polarisations (0.02 across c and 0.00 along c). That is summed over the 2 transitions within about 0.03 eV of the lowest. The first transition at that point whose mean Kane energy is 1 eV or more lies 0.48 eV higher.", "Direct absorption that is under 1 per μm, but can still matter in a thick piece, begins at the least direct gap of 9.39 eV.", "The polarisations' onsets lie close together: their spread, from where one reaches 1 per μm to where all do, is 0.07 eV.", "Up to 16 eV, the mean ε₂, smoothed by 0.1 eV, has peaks of 0.96 at 13.1 eV and 1.0 at 14.2 eV."]}, "run_times": {"this_property": ["HSE06 single point with band energies (9 atoms, 48 k-points, bands at 3 k-points): 14 s on 16 vCPUs (Intel Xeon).", "r²SCAN single point with independent-particle optics (9 atoms, 150 k-points, 75-point k-mesh for the optics, 64 bands, k·p interpolation between the k-points): 62 s on 4 vCPUs (Intel Xeon).", "r²SCAN single point with independent-particle optics (9 atoms, 150 k-points, 1 k-point for the optics, 23 empty bands): 11 s on 4 vCPUs (Intel Xeon).", "Together these used 8.6 vCPU-minutes."]}}